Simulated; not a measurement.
{"formula": "La6NiRu2", "space_group": "C2/m", "property": "Bader charges", "method": {"name": "r²SCAN, with Bader's analysis of the density", "program": "our DFT code", "known_error": "In our tests on over 100 crystals, our DFT code's and VASP's mean charges of an element differed by 0.01 e in the median, and by about 0.3 e at most, in perchlorates, where our DFT code's match a calculation with all the electrons."}, "notes": ["Sites are numbered by element in the order of the structure's list, and are given only where an element's atoms differ by 0.05 e or more.", "A Bader charge is not an oxidation state: in a salt it's usually smaller, and in an alloy it also counts how the atoms share the space.", "Our own script averages the atoms' charges, and gives any maximum of the density on a bond between two like atoms of a non-metal or metalloid to those atoms.", "Electrons between the atoms, as in an electride, count as an atom's unless the density has a maximum there."], "caution": "The crystal's structure or ground state is in some doubt; see the notes after the results.", "values": {"mean_charges_e": {"La": 0.88, "Ni": -1.54, "Ru": -1.87}, "charges_of_unlike_sites_e": {"La1": 0.89, "La2": 0.92, "La3": 0.83}, "mean_basin_volumes_Å3": {"La": 31.8, "Ni": 27.5, "Ru": 32.0}}, "structure": {"cell": {"a": 17.151, "b": 4.232, "c": 7.837, "beta": 96.92}, "sites": [["La", "4i", 0.1655, 0, 0.0885], ["La", "4i", 0.1671, 0, 0.5755], ["La", "4i", 0.494, 0, 0.7528], ["Ni", "2a", 0, 0, 0], ["Ru", "4i", 0.3395, 0, 0.6732]], "relaxed_in": "r²SCAN", "starting_structure": "a calculated one from the Alexandria database"}, "ground_state": {"method": "r²SCAN", "program": "our DFT code", "energy_above_hull_meV_per_atom": 41, "magnetic_order": "ferromagnetic", "kind_of_order_is_decided_in_this_method": false}, "notes_on_the_results": {"notes": ["The remaining notes are on the crystal's structure and ground state.", "The magnetic order is undecided, since the lowest states are too close to rank with confidence. DFT often gives a metal weak moments that the real one lacks, so this one's may not be real."]}, "run_times": {"this_property": ["Our DFT code, r²SCAN single point with Bader charges (9 atoms, 360 k-points, spin-polarised): 78 s on 16 vCPUs (AMD EPYC)."]}}